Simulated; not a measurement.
{"formula": "SrLa2Al2O7", "space_group": "I4/mmm", "property": "point defect", "of": {"defect": "F on O's site", "site": ["O", "2b", 0, 0, 0.5]}, "method": {"name": "HSE06 supercell at one k-point, with the atoms held where r²SCAN left them after a search in PBEsol, and corrected for its size", "program": "VASP 6.6.1, with our DFT code for the band gap and the permittivities, and pydefect 0.10.1 for the correction"}, "notes": ["Charges from +1 to −1 were calculated, in a supercell of 108 atoms whose images lie 11.3 Å apart. There, at one mean-value k-point, away from Γ, VASP relaxed nine defect structures with PBEsol, and then, with r²SCAN, the best at each charge that the defect held. A relaxation stops, often at its first step in the second functional, once it is predicted to gain under 4 meV more in the first or 8 meV in the second, and that gain is counted. One that runs out of steps may have up to 50 meV left. The size correction (after Kumagai and Oba) uses a static permittivity of 20 to 26 by axis. Of three sites it is on the one that is lowest at a charge of +1, by 0.09 and 0.35 eV in PBEsol. Its other charges were started only there, and on another site its levels may differ.", "Only the nearest neighbours are listed, so longer bonds may be left out.", "The remaining notes are on the crystal's structure and ground state.", "The gap in r²SCAN is typically 20 to 30% too narrow, by our tests."], "caution": "Some of these results are doubtful; see the notes after them.", "structure": {"cell": {"a": 3.751, "c": 20.582}, "sites": [["Sr", "2a", 0, 0, 0], ["La", "4e", 0, 0, 0.1801], ["Al", "4e", 0, 0, 0.4107], ["O", "2b", 0, 0, 0.5], ["O", "4e", 0, 0, 0.2992], ["O", "8g", 0, 0.5, 0.099]], "relaxed_in": "r²SCAN", "starting_structure": "a calculated one from the Materials Project"}, "values": {"host_band_gap_eV": 4.38, "stable_charges": [1, 0], "further_charges_may_be_stable": true, "transition_levels": [{"charges": "+1/0", "above_valence_band_eV": 4.35, "below_conduction_band_eV": 0.02, "kind": "shallow donor"}]}, "ground_state": {"method": "r²SCAN", "program": "our DFT code", "energy_above_hull_meV_per_atom": 8, "magnetic_order": "none"}, "notes_on_the_results": {"notes": ["VASP then ran HSE06 on two of the defect's structures and on the perfect cell, with the atoms held. Those are the states that were stable in r²SCAN or might become so, and the hybrid hasn't tested any other charge. The valence-band top is the perfect cell's highest level, moved by r²SCAN's step from its k-point to the true top, and the gap of 4.4 eV is HSE06's by our DFT code.", "As the Fermi level rises through the gap, the defect's charge goes from +1 to 0. (+1/0) is shallow: no deeper state of its electron was found, and a hydrogen-like model with a calculated band mass of 0.82 free-electron masses binds it by roughly 0.023 eV. No negative state was found to be stable in the gap.", "Counting from the valence-band top, the study from r²SCAN's energies, in the same gap, has (+1/0) shallow, about 0.023 eV from the conduction-band bottom by a hydrogen-like model.", "At a charge of +1, it has 2 Al at 2.08 Å and 4 Sr at 2.68 Å, where O had 2 Al at 1.84 Å and 4 Sr at 2.65 Å.", "In HSE06 some of the charge is in a band at a charge of 0, so that state is left out.", "Much of the conduction-band bottom lies on La, whose 4f levels r²SCAN misplaces, so the defect's levels are less sure than usual. At a charge of −1 the extra electrons spread widely from each of the search's usual starting structures that settled in PBEsol, whose conduction band lies too low. So two distorted starting structures were relaxed again at a k-point where that band lies 0.47 eV higher. None gave a settled structure with those electrons localised in the gap. A DX centre isn't ruled out.", "These further numbers aren't settled. A state at a charge of 0 isn't counted, since some of the charge is in a band. If it is counted, then by HSE06's own states, at +1 and 0, (+1/0) lies 0.06 eV inside the conduction band. The energy of so spread an electron depends on the cell. At its one k-point, the perfect crystal's lowest empty level lies 0.28 eV above the conduction-band bottom, and the electron gains up to 0.10 eV by exchange with itself.", "A shallow level's depth isn't the hybrid's own, since the model takes its mass and permittivity from the study in r²SCAN. HSE06 often makes so wide a gap too narrow, by a few tenths of an eV or, in the widest, by over 2 eV, so levels may lie further from one edge or both than is given, and one just inside the true gap may be missed."], "on_the_method": {"known_error": "Twenty donors' levels were 0.13 eV from measured ones on average, but the eight deeper than 0.1 eV were 0.3 off and the worst 1.2."}}, "run_times": {"this_property": ["Our DFT code, r²SCAN single point (12 atoms, 72 k-points): 7 s on 4 vCPUs (Intel Xeon Platinum 8488C).", "Our DFT code, HSE06 single point with band energies (12 atoms, 49 k-points, bands at 4 k-points): 49 s on 16 vCPUs (AMD EPYC).", "Our DFT code, r²SCAN single point with band energies (12 atoms, 144 k-points, bands at 4 k-points): 8 s on 4 vCPUs (Intel Xeon).", "Our DFT code, r²SCAN DFPT Γ-point phonons, permittivity and Born charges with their ground state (12 atoms, 72 k-points, further k-points of its own for the field's response): 82 s on 4 vCPUs (Intel Xeon Platinum 8124M).", "pydefect, finite-size charge corrections, 9 runs: 2 to 3 s each on 4 vCPUs, summing to 25 s.", "Its runs, timed or not, include those on the perfect crystal, and the semilocal search for the defect's structures."]}}